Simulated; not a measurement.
{"formula": "ZnNbF6", "space_group": "P312", "property": "band gap", "method": {"name": "HSE06, without phonons or spin–orbit coupling", "program": "dft", "known_error": "In our one test on a magnet of a 4d or 5d metal HSE06's gap was about 2 eV wider than the measured one, and in 44 magnetic insulators of 3d metals it missed by 0.7 eV on average."}, "notes": ["Whether the gap is direct is judged in the zone of the magnetic cell, which is 4 times as large as the crystal's primitive cell and folds its bands.", "An atomic sphere holds only a third to three quarters of a 4d or 5d ion's spin.", "The remaining notes are on the crystal's structure and ground state.", "r²SCAN can choose the wrong magnetic order, or give one to a crystal that really has none."], "caution": "The crystal's structure or ground state is in some doubt; see the notes after the results.", "values": {"band_gap_eV": 2.35, "gap_type": "indirect", "least_direct_gap_eV": 2.4, "sizes_of_the_largest_moments_within_atomic_spheres_μB": {"Nb": 0.49}}, "structure": {"cell": {"a": 4.984, "c": 4.822}, "sites": [["Zn", "1a", 0, 0, 0], ["Nb", "1d", "1/3", "2/3", 0.5], ["F", "6l", 0.027, 0.3389, 0.2513]], "relaxed_in": "r²SCAN", "starting_structure": "a calculated one from the Alexandria database"}, "ground_state": {"method": "r²SCAN", "program": "dft", "energy_above_hull_meV_per_atom": 29, "band_gap_eV": 0.8, "magnetic_order": "antiferromagnetic", "kind_of_order_is_decided_in_this_method": false}, "notes_on_the_results": {"notes": ["The remaining notes are on the crystal's structure and ground state.", "The magnetic order is undecided, since the lowest states are too close to rank with confidence.", "The gap depends on the order: in r²SCAN and on the same k-points, another state, with a net moment of 1.0 μB per formula unit, has a gap that is 0.17 eV narrower.", "In its magnetic order, a distortion strains the crystal by up to 3.0% and shifts atoms by up to 0.07 Å, which is averaged out in the structure that is given."]}, "run_times": {"this_property": ["HSE06 single point with band energies (32 atoms, 18 k-points, bands at 4 k-points, spin-polarised): 63 s on 16 vCPUs (AMD EPYC)."]}}